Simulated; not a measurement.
{"formula": "Sc2ZrRu3", "space_group": "P-3m1", "property": "optical response and colour of a metal", "method": {"name": "r²SCAN", "program": "dft", "known_error": "In our tests on 21 metals, its reflectance near 633 nm missed the measured one by 4 percentage points in the median, but by 19 to 28 in copper, TiN and AuAl₂, and in an earlier test by 38 in VN."}, "notes": ["The spectrum is that of independent particles, without local fields or spin–orbit coupling. The free electrons' damping isn't calculated, but taken as 0.1 eV. The transitions between bands are smeared by 0.1 eV, and their lifetimes, which would smooth peaks and dips, are left out.", "A reflectance is a flat surface's at normal incidence, and the colour is that of its mirror reflection in daylight. They and ε are means over polarisations. The film is free-standing and has that mean ε, and the sunlight is AM1.5G. The sphere is far smaller than the wavelength, and a value for a range is a mean over photon energy. The dip is the lowest clear local minimum from 390 to 750 nm, and its place is only rough.", "The lowest plasmon is taken as the first energy at which ε₁ rises through zero with an ε₂ under 2, or under 5 if that zero is sharp. The strongest peak of energy loss can lie far higher. Over 8 eV ε₁ often grazes zero, so the plasmon can be many eV wide, and another zero could have counted. Its energy hasn't been tested against measurement."], "caution": "The crystal's structure or ground state is in some doubt; see the notes after the results.", "values": {"unscreened_plasma_energy_of_free_electrons_eV": 6.36, "least_unscreened_plasma_energy_over_polarisations_eV": 6.22, "polarisation_of_plasmon_and_onset": "none, as they are those of the mean ε", "lowest_plasmon_eV": 11.58, "interband_onset_eV": null, "reflectance_percent": {"450 nm": 43, "550 nm": 48, "633 nm": 46, "650 nm": 45}, "permittivity_at_633_nm": {"ε1": 8.0, "ε2": 17}, "dip_in_reflectance": {"wavelength_nm": 750, "reflectance_percent": 40}, "interband_ε2": {"0.5 eV": 24, "0.75 eV": 15, "1 eV": 5.3, "1.25 eV": 4.5, "1.5 eV": 9.9, "2 eV": 17, "3 eV": 15, "5 eV": 12}, "colour_CIELAB": {"L*": 74, "a*": -2, "b*": 4, "C*": 5}, "sunlight_absorbed_by_an_opaque_piece_percent": 43, "daylight_through_a_10_nm_film_percent": 25, "width_of_hyperbolic_range_eV": 0.0, "absorption_of_a_small_sphere_in_water_um2_per_um3": {"400 to 700 nm": 12, "700 to 1350 nm": 9.0}, "mean_interband_ε2_from_800_to_2500_nm": 10}, "structure": {"cell": {"a": 4.543, "c": 5.564}, "sites": [["Sc", "2d", "1/3", "2/3", 0.3386], ["Zr", "1a", 0, 0, 0], ["Ru", "1b", 0, 0, 0.5], ["Ru", "2d", "1/3", "2/3", 0.837]], "relaxed_in": "r²SCAN", "starting_structure": "a guess, made by putting other elements into another crystal's structure, and relaxing or resizing it with learned potentials"}, "ground_state": {"method": "r²SCAN", "program": "dft", "energy_above_hull_meV_per_atom": 0, "magnetic_order": "none"}, "notes_on_the_results": {"notes": ["The free electrons' plasma energy is 6.36 eV (6.2 across c and 6.6 along c). The mean ε₁ first rises through zero at 1.41 eV, but with an ε₂ of 9.2 that is too damped to count as a plasmon. The lowest zero that is sharp, or has little loss, is the plasmon at 11.58 eV.", "Up to 8 eV, the mean ε₂ of the transitions between bands has local peaks of 18 at 2.2 eV and 24 at 3.8 eV. It is already over 1 at 0.3 eV, the lowest energy that is looked at, so no onset is given. A clear window, in which it stays under 1 just above the plasmon, is looked for only where the plasmon lies under 5 eV.", "Between 0.5 and 5 eV, a small sphere of it in water absorbs with its most prominent peak at 1.32 eV, where its cross-section for each volume is 19 μm² per μm³ and ε is −4.6 + 7.1i for the polarisation that absorbs most. By 5 eV that cross-section has risen further, to 43. The sphere's plasmon needs ε₁ near −3.5 and a small ε₂.", "The remaining notes are on the crystal's structure and ground state.", "Learned potentials relaxed some other structures of this formula and put them higher, and DFT didn't calculate them, so one may still be lower."]}, "run_times": {"this_property": ["r²SCAN single point with independent-particle optics (6 atoms, 800 k-points, 61 empty bands): 56 min on 4 vCPUs (AMD EPYC)."]}}